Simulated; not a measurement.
{"fragment": "OH", "formula": "HO", "covered_by": "I*, 7 in the cell, or 6.2 a nm²", "face": "Mo(110)", "about": "Part of a network of reactions for the thermal atomic layer deposition of Mo on itself. The slab was cut from the crystal at rev-vdW-DF2's lattice (a = 3.149 Å), and is 6.7 Å thick, with its lowest 50% of atoms held. In rev-vdW-DF2's tests of this slab with Cl, CO and an adatom, a finer k-mesh than the energies' moved an energy of adsorption by up to 0.03 eV (1.5%), a wider cell (where the site was the same) by 0.02 eV (0.8%), and more held layers by 0.02 eV (0.9%), where the percentages are of those energies' mean size. ", "method": "Plane-wave PAW DFT in our DFT code. rev-vdW-DF2 made the structures and vibrations, from starts that learned potentials proposed, and r²SCAN+rVV10, optB88-vdW and RPBE are single points on those structures. optB88-vdW is close kin to rev-vdW-DF2, so their agreement shows little. RPBE has no dispersion, so it binds large fragments too weakly, to the slab and to each other. A star marks what is adsorbed. Energies are electronic, with no zero-point energy unless they say so. PET-MAD ran with D3 dispersion. The slab is Mo64, with its lowest 32 atoms held, in a cell of 1.12 nm² by 22.5 Å, with a dipole correction. Its k-mesh is 2×2 shifted for structures and 3×3 for energies, which are extrapolated from a Gaussian smearing of 0.2 eV. Each energy had a search for lower electronic states. rev-vdW-DF2's also tested for a magnet, and the other methods have spin only where it found one. In a bond or a structure the slab's atoms are marked (s) and the layer's (l), and z is from the slab's highest atom under the layer alone. Atoms count as bonded within 1.22 times the sum of their covalent radii plus 0.1 Å, and hollows of different stacking aren't told apart. Wavenumbers are with the slab held still, so by the reduced mass the stretch of a bond to one of its atoms is too low, by up to about half where that atom is much the lighter. The layer is held still too, so the stretch of a heavy atom's bond to one of its light atoms can be several times too low. The layer's copies are spectators, and whatever the equation names is added to them. Every structure has that same count, which stay whole on the slab but are arranged anew, and its energy is taken against the layer alone, as its own search arranged it, which needn't be the lowest way. What is added can squeeze the spectators into the rest of a small cell, which can cost more than on a wide face at this coverage. Only a metal atom that is added, bare or in a complex, may bond to spectators, and not if one of its ligands is their like. Any other bond to one counts as another species, and so as another step. Whether such a layer would form, or last at a process's temperature, isn't tested here.", "the_layer_alone_in_rev-vdW-DF2": {"copies_by_their_bonds": {"I to 3 Mo": 6, "I to 4 Mo": 1}}, "known_errors": ["Against 9 binding energies of H, O and small molecules on Ru, Rh and Ir, derived from measurements, the mean absolute error was 0.33 eV (29% of the mean size) in rev-vdW-DF2, 0.49 (43%) in r²SCAN+rVV10, 0.33 (29%) in optB88-vdW and 0.29 (25%) in RPBE. In rev-vdW-DF2, all of them were too strong. RPBE's error is mostly that of NH₃ and two alkanes, which it binds too weakly or not at all. In rev-vdW-DF2, 7 differences between them of over 0.2 eV (0.61 on average) were 25% off, and 100% had the right sign. So rev-vdW-DF2 missed our pass mark (0.2 eV and 25%, with differences under 50% off and 85% right in sign). Trends between faces are barely tested. No measured case had a halogen, a precursor or a large ligand, or was on Mo or a compound.", "That check is of clean faces. Among spectators only two values were checked, water's binding among O on Ru and CO's barrier to burning among O on Rh (with 0.44 of a layer, against the measured 0.5), and the mean absolute error was 0.18 eV (20% of the mean size) in rev-vdW-DF2, 0.33 (37%) in r²SCAN+rVV10, 0.18 (21%) in optB88-vdW and 0.27 (30%) in RPBE. These are too few for a pass.", "A lower arrangement may exist. A fragment that is no step's reactant has seldom had such a start.", "Of 161 random states and tops on covered faces, a search twice as long from another seed found one lower by over 0.1 eV for 29 (18%), by 1.12 eV at most, and only a higher one for 25. It found one for 1 of the 2 that had none.", "In 14 random cases with no spin in the narrower cells, VASP's r²SCAN+rVV10 gave the saddles' heights over their two ends within 0.008 eV of this program's on average (1.0% of their mean size), and 0.04 eV at worst."], "search": "The learned potential PET-MAD relaxed 72 starts, and then 32 changes to the lowest. Some were set aside, as it bonded to a spectator (21 starts). Another learned potential relaxed the lowest again. DFT relaxed 5 of the proposed structures.", "reaction": "H2O(g) → OH* + 0.5 H2(g)", "its_energy_eV": {"covered": {"rev-vdW-DF2": -1.02, "r²SCAN+rVV10": -1.13, "optB88-vdW": -1.1, "RPBE": -0.4, "range": "0.73 eV, 80% of their mean size (0.11 eV without RPBE)", "signs": "agree"}, "clean": {"rev-vdW-DF2": -1.41, "r²SCAN+rVV10": -1.56, "optB88-vdW": -1.47, "RPBE": -0.88}}, "rise_from_the_clean_face_eV": {"rev-vdW-DF2": 0.39, "r²SCAN+rVV10": 0.43, "optB88-vdW": 0.36, "RPBE": 0.48, "range": "0.12 eV, 29% of their mean size (0.07 eV without RPBE)", "signs": "agree"}, "in_rev-vdW-DF2": {"bonded": "O to 3 Mo", "bonded_on_the_clean_face": "O to 3 Mo", "bonds_to_the_slab_Å": {"O1–Mo(s)": [2.12, 2.21, 2.21]}, "own_bonds_Å": {"O1–H2": 0.98}, "bader_charge_e": -0.63, "bader_charges_e": {"O1": -1.2, "H2": 0.57}, "work_function_eV": {"the_layer_alone": 4.12, "with_it": 3.99}, "wavenumbers_cm-1": "263 272 435 569 600 3581", "to_the_nearest_spectators_Å": ["O1–I(l) 3.59", "O1–I(l) 3.59", "O1–I(l) 4.12"], "structure_Å": "O1 0.00 0.00 1.30; H2 -0.06 0.04 2.27; Mo(s) -0.23 -1.76 -0.03; Mo(s) -1.23 0.87 -0.20; Mo(s) 1.58 0.80 -0.03; I(l) -0.28 -3.45 2.27; I(l) 3.16 1.41 2.27; I(l) -3.87 -1.05 2.24"}, "run_times": ["a search for a fragment's layers with the learned potential PET-MAD (74 atoms): 528 s on 16 vCPUs (AMD EPYC).", "anneals by molecular dynamics, and relaxations with a learned potential, and not DFT (71 atoms): 73 s on one shared H100.", "relaxations with a learned potential, and not DFT, 2 runs (71 to 73 atoms): 1 to 2 s each on one shared H100.", "rev-vdW-DF2 relaxation of a slab in our DFT code, 9 runs (71 to 73 atoms): 49 to 180 s each on 16 vCPUs (AMD EPYC, Intel Xeon).", "rev-vdW-DF2 single point on a slab in our DFT code, with a search for lower electronic states, 3 runs (71 to 73 atoms): 50 to 807 s each on 16 vCPUs (AMD EPYC, Intel Xeon).", "a search for a fragment's poses with the learned potential PET-MAD (66 atoms): 62 s on 16 vCPUs (AMD EPYC).", "a search for a fragment's poses among spectators with the learned potential PET-MAD (73 atoms): 217 s on 16 vCPUs (Intel Xeon).", "r²SCAN+rVV10 single point on a slab in our DFT code, with a search for lower electronic states, 2 runs (71 to 73 atoms): 153 to 180 s each on 16 vCPUs (AMD EPYC).", "optB88-vdW single point on a slab in our DFT code, with a search for lower electronic states, 2 runs (71 to 73 atoms): 46 to 73 s each on 16 vCPUs (AMD EPYC).", "RPBE single point on a slab in our DFT code, with a search for lower electronic states, 2 runs (71 to 73 atoms): 42 to 80 s each on 16 vCPUs (AMD EPYC, Intel Xeon).", "rev-vdW-DF2 force constants of an adsorbate by finite differences in our DFT code (73 atoms): 146 s on 16 vCPUs (AMD EPYC)."]}